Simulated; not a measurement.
{"formula": "CoMnAsO6", "space_group": "C2/c", "property": "band gap", "method": {"name": "HSE06, without phonons or spin–orbit coupling", "program": "dft", "known_error": "In our tests on 44 magnetic insulators of 3d metals, HSE06 missed the measured gap, mostly an edge of absorption, by 0.7 eV on average, and was usually too wide."}, "notes": ["Whether the gap is direct is judged in the zone of the magnetic cell, which is twice as large as the crystal's primitive cell and folds its bands.", "The remaining notes are on the crystal's structure and ground state.", "The crystal's structure is within 0.1 Å of space group P-31c.", "r²SCAN+U can choose the wrong magnetic order, or give one to a crystal that really has none.", "With a U, an order of the d orbitals can distort a crystal far more than it really does."], "values": {"band_gap_eV": 2.16, "gap_type": "direct", "least_direct_gap_eV": 2.16, "sizes_of_the_largest_moments_within_atomic_spheres_μB": {"Co": 3.14, "Mn": 2.56, "O": 0.11}}, "structure": {"cell": {"a": 4.759, "b": 8.341, "c": 8.634, "beta": 90.55}, "sites": [["Co", "4a", 0, 0, 0], ["Mn", "4e", 0, 0.3359, 0.25], ["As", "4e", 0, 0.6687, 0.25], ["O", "8f", 0.1525, 0.494, 0.8672], ["O", "8f", 0.171, 0.1767, 0.8669], ["O", "8f", 0.1829, 0.1746, 0.3659]], "relaxed_in": "r²SCAN+U (U = 2.3 eV on Co and 1.7 eV on Mn)", "starting_structure": "a calculated one from the Alexandria database"}, "ground_state": {"method": "r²SCAN+U", "program": "dft", "energy_above_hull_meV_per_atom": 52, "band_gap_eV": 0.82, "magnetic_order": "antiferromagnetic", "kind_of_order_is_decided_in_this_method": false}, "notes_on_the_results": {"notes": ["The remaining notes are on the crystal's structure and ground state.", "The crystal's relaxation began in space group P-31c with 18 atoms in the primitive cell, and didn't keep that symmetry."]}, "run_times": {"this_property": ["HSE06 single point with band energies (36 atoms, 24 k-points, bands at 6 k-points, spin-polarised): 2.0 min on 16 vCPUs (AMD EPYC)."]}}